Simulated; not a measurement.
{"formula": "Ti6PtSb2", "space_group": "P-62m", "property": "plasma frequency and Fermi velocity", "method": {"name": "r²SCAN", "program": "The DFT code and BoltzTraP2 26.3.1", "known_error": "In our tests on 28 metals, its plasma frequencies missed the measured ones by 13% in the median and were mostly too high, most of all in the magnets Fe and FeSn, at 1.7 and 2.6 times the measured."}, "notes": ["BoltzTraP2 interpolated the bands from 120 irreducible k-points. The sums over the Fermi surface are at 300 K, without spin–orbit coupling. The plasma frequency is Drude's, unscreened. All electrons are taken to have one mean free path λ, which isn't calculated. Correlations that make electrons heavier are left out."], "structure": {"cell": {"a": 7.347, "c": 3.481}, "sites": [["Ti", "3f", 0.4012, 0, 0], ["Ti", "3g", 0.7472, 0, 0.5], ["Pt", "1a", 0, 0, 0], ["Sb", "2d", "1/3", "2/3", 0.5]], "relaxed_in": "r²SCAN", "starting_structure": "a calculated one from the Alexandria database"}, "values": {"plasma_frequency_eV": 2.95, "rms_fermi_velocity_1e5_m_per_s": 2.78, "resistivity_times_mean_free_path_1e-16_ohm_m2": 16.3, "lowest_plasma_frequency_eV": 1.51, "highest_plasma_frequency_eV": 4.64, "resistivity_times_mean_free_path_along_best_axis_1e-16_ohm_m2": 6.7, "resistivity_times_mean_free_path_along_worst_axis_1e-16_ohm_m2": 57.6}, "ground_state": {"method": "r²SCAN", "program": "dft", "energy_above_hull_meV_per_atom": 29, "magnetic_order": "none"}, "notes_on_the_results": {"notes": ["The plasma frequency is 1.51 eV in the ab plane and 4.64 along c, with a root mean square of 2.95. On their own k-mesh, these sums have 0.78 states per eV and atom at the Fermi level.", "The resistivity times λ is 57.6 × 10⁻¹⁶ Ω m² in the ab plane and 6.70 along c, with a harmonic mean of 16.3."]}, "run_times": {"this_property": ["r²SCAN single point with band energies, 2 runs (9 atoms, 297 k-points): 20 s (bands at 56 k-points) and 23 s (bands at 120 k-points) on 4 vCPUs (AMD EPYC).", "r²SCAN single point with band energies (9 atoms, 297 k-points, bands at 320 k-points): 21 s on 16 vCPUs (AMD EPYC).", "BoltzTraP2, band interpolation and Boltzmann transport, 2 runs (9 atoms, 10 bands): 4 s (56 irreducible k-points) and 4 s (120 irreducible k-points) on 4 vCPUs (Intel Xeon).", "Together these used 9.0 vCPU-minutes."]}}